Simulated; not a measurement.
{"formula": "Ba3Y(BO3)3", "space_group": "R-3", "property": "dielectric response", "method": {"name": "r²SCAN perturbation theory, at 0 K", "program": "dft", "known_error": "In our tests against measurements, in r²SCAN, electronic permittivities of main-group and closed-shell compounds were typically 4% too high (65 crystals), and static ones under 20 were 4% off (85, mostly measured at room temperature)."}, "notes": ["The indices and the reflectance, at normal incidence, hold well below the gap and above the vibrations, and the polarisability is by Clausius and Mossotti's relation. A single permittivity is a mean over directions, and the single index and the reflectance follow from the mean electronic permittivity. The principal indices are listed lowest first, and the birefringence is their spread.", "Tensors have x along a and y in the plane of a and b, and a Born tensor is that of the atom at its site's listed position, with a row for each direction of the field. An element's sites are numbered in the structure's order.", "The listed frequencies are harmonic, at Γ and transverse, with each degenerate set given once. Stability away from Γ wasn't calculated.", "The remaining notes are on the crystal's structure and ground state.", "The gap in r²SCAN is typically 20 to 30% too narrow, by our tests."], "caution": "The crystal's structure or ground state is in some doubt; see the notes after the results.", "structure": {"cell": {"a": 12.906, "c": 9.58}, "sites": [["Ba", "18f", 0.04, 0.4687, 0.3088], ["Y", "3a", 0, 0, 0], ["Y", "3b", 0, 0, 0.5], ["B", "18f", 0.0573, 0.1936, 0.2357], ["O", "18f", 0.0081, 0.2595, 0.1882], ["O", "18f", 0.0396, 0.8825, 0.1455], ["O", "18f", 0.0524, 0.1662, 0.3766]], "relaxed_in": "r²SCAN", "starting_structure": "a calculated one from the Materials Cloud three-dimensional crystals database, as copied in the data set Massive Atomic Diversity"}, "values": {"static_permittivity": 11.4, "electronic_permittivity": 3.18, "ionic_permittivity": 8.27, "refractive_index": 1.78, "principal_refractive_indices": [1.776, 1.776, 1.793], "birefringence": 0.017, "reflectance_below_the_gap": 0.079, "electronic_polarisability_Å3_per_formula_unit": 23.1, "static_permittivity_tensor": [[11.6, 0, 0], [0, 11.6, 0], [0, 0, 11.2]], "electronic_permittivity_tensor": [[3.16, 0, 0], [0, 3.16, 0], [0, 0, 3.22]], "born_charges_e": [{"site": "Ba", "mean": 2.69, "tensor": [[2.77, 0.21, 0.07], [0.17, 2.75, 0.01], [0.12, -0.05, 2.54]]}, {"site": "Y1", "mean": 3.83, "tensor": [[3.63, -0.23, 0], [0.23, 3.63, 0], [0, 0, 4.24]]}, {"site": "Y2", "mean": 3.85, "tensor": [[3.84, -0.03, 0], [0.03, 3.84, 0], [0, 0, 3.88]]}, {"site": "B", "mean": 2.06, "tensor": [[2.16, -0.96, -0.11], [-1.01, 1.25, -0.48], [-0.21, -0.37, 2.78]]}, {"site": "O1", "mean": -1.97, "tensor": [[-2.24, 0.44, -0.29], [0.55, -1.88, 0.29], [-0.27, 0.24, -1.77]]}, {"site": "O2", "mean": -2.02, "tensor": [[-2.11, 0.03, -0.42], [-0.07, -1.76, -0.12], [-0.5, -0.06, -2.17]]}, {"site": "O3", "mean": -2.05, "tensor": [[-1.69, 0.15, -0.18], [0.13, -1.72, 0.53], [-0.18, 0.62, -2.74]]}], "infrared_active_frequencies_cm-1": [79, 83, 95, 109, 117, 138, 141, 151, 169, 179, 186, 186, 197, 214, 233, 242, 290, 300, 313, 326, 567, 568, 583, 595, 755, 759, 917, 917, 1181, 1199, 1267, 1273], "permittivity_that_each_adds": [0.31, 0.08, 0.4, 0.57, 0.22, 0.08, 0.02, 1.89, 0.81, 0.16, 0.79, 0.31, 0.29, 0.23, 0.49, 0.18, 0.21, 0.29, 0.37, 0.07, 0.01, 0.0, 0.0, 0.01, 0.08, 0.0, 0.0, 0.0, 0.2, 0.06, 0.13, 0.01], "other_optical_frequencies_cm-1": [73, 81, 88, 104, 121, 129, 136, 169, 178, 183, 196, 199, 231, 248, 282, 301, 332, 397, 568, 573, 594, 597, 767, 771, 921, 927, 1186, 1261, 1264, 1283], "highest_polar_longitudinal_frequency_cm-1": 1315}, "ground_state": {"method": "r²SCAN", "program": "dft", "energy_above_hull_meV_per_atom": 6, "magnetic_order": "none"}, "notes_on_the_results": {"notes": ["Of the 8.27 that the ions add to the mean permittivity, 1.89 comes from the vibration at 151 cm⁻¹ (kinetic energy 49% O and 38% Ba), 0.81 from that at 169 cm⁻¹ (68% O and 21% Y) and 0.79 from that at 186 cm⁻¹ (75% O and 14% Ba). The lowest vibration that adds 0.1 or more is at 79 cm⁻¹ (87% Ba), and adds 0.31. The polar vibrations' mean frequency, weighted by what each adds and taken over inverse squares, is 152 cm⁻¹.", "The lowest optical vibration's kinetic energy is 97% Ba, and the highest one's 72% B and 28% O.", "The structure's symmetry forbids piezoelectricity.", "The remaining notes are on the crystal's structure and ground state.", "The crystal lies 6 meV per atom above another structure of this formula, one from the Materials Project in space group P6_3cm."]}, "run_times": {"this_property": ["r²SCAN DFPT Γ-point phonons, permittivity and Born charges with their ground state (32 atoms, 3×3×3 k-mesh, further k-points of its own for the field's response): 77 s on 16 vCPUs (AMD EPYC)."]}}